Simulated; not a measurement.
{"formula": "BaIrZn2Ga", "space_group": "P4/mmm", "property": "optical response and colour of a metal", "method": {"name": "r²SCAN", "program": "dft", "known_error": "In our tests on 21 metals, its reflectance near 633 nm missed the measured one by 4 percentage points in the median, but by 19 to 28 in copper, TiN and AuAl₂, and in an earlier test by 38 in VN."}, "notes": ["The spectrum is that of independent particles, without local fields or spin–orbit coupling. The free electrons' damping isn't calculated, but taken as 0.1 eV. The transitions between bands are smeared by 0.1 eV, and their lifetimes, which would smooth peaks and dips, are left out.", "A reflectance is a flat surface's at normal incidence, and the colour is that of its mirror reflection in daylight. They and ε are means over polarisations. The film is free-standing and has that mean ε, and the sunlight is AM1.5G. The sphere is far smaller than the wavelength, and a value for a range is a mean over photon energy.", "The lowest plasmon is taken as the first energy at which ε₁ rises through zero with an ε₂ under 2, or under 5 if that zero is sharp. The strongest peak of energy loss can lie far higher. Over 8 eV ε₁ often grazes zero, so the plasmon can be many eV wide, and another zero could have counted. Its energy hasn't been tested against measurement."], "structure": {"cell": {"a": 4.909, "c": 4.767}, "sites": [["Ba", "1a", 0, 0, 0], ["Ir", "1d", 0.5, 0.5, 0.5], ["Zn", "2e", 0, 0.5, 0.5], ["Ga", "1c", 0.5, 0.5, 0]], "relaxed_in": "r²SCAN", "starting_structure": "a calculated one from the Open Quantum Materials Database"}, "values": {"unscreened_plasma_energy_of_free_electrons_eV": 3.06, "least_unscreened_plasma_energy_over_polarisations_eV": 3.0, "polarisation_of_plasmon_and_onset": "none, as they are those of the mean ε", "lowest_plasmon_eV": 12.34, "interband_onset_eV": null, "reflectance_percent": {"450 nm": 44, "550 nm": 39, "633 nm": 37, "650 nm": 36}, "permittivity_at_633_nm": {"ε1": 13, "ε2": 7.6}, "interband_ε2": {"0.5 eV": 0.91, "0.75 eV": 1.2, "1 eV": 2.1, "1.25 eV": 3.3, "1.5 eV": 4.9, "2 eV": 7.8, "3 eV": 17, "5 eV": 8.3}, "colour_CIELAB": {"L*": 69, "a*": 0, "b*": -6, "C*": 6}, "sunlight_absorbed_by_an_opaque_piece_percent": 63, "daylight_through_a_10_nm_film_percent": 35, "width_of_hyperbolic_range_eV": 0.0, "absorption_of_a_small_sphere_in_water_um2_per_um3": {"400 to 700 nm": 8.2, "700 to 1350 nm": 3.1}, "mean_interband_ε2_from_800_to_2500_nm": 2.5}, "ground_state": {"method": "r²SCAN", "program": "dft", "energy_above_hull_meV_per_atom": 0, "magnetic_order": "none"}, "notes_on_the_results": {"notes": ["The free electrons' plasma energy is 3.06 eV (3.0 across c and 3.2 along c). The mean ε₁ first rises through zero at 0.80 eV, but with an ε₂ of 3.2 that is too damped to count as a plasmon. With such a loss a zero counts only if its width is under a fifth of its energy, and this one's width is 0.16 eV, which depends on the assumed damping. The lowest zero that is sharp, or has little loss, is the plasmon at 12.34 eV. By axis, the lowest plasmons are: 0.84 eV across c and none under 8 eV (a zero at 0.75 eV is too damped) along c.", "Up to 8 eV, the mean ε₂ of the transitions between bands has a local peak of 17 at 3.1 eV. It is already over 1 at 0.3 eV, the lowest energy that is looked at, so no onset is given. But it falls under 1 higher up. Counting only energies below 5 eV, it stays there longest from 0.44 eV, and that stretch ends at 0.65 eV. A clear window, in which it stays under 1 just above the plasmon, is looked for only where the plasmon lies under 5 eV.", "Between 0.5 and 5 eV, a small sphere of it in water absorbs with its most prominent peak at 0.75 eV, where its cross-section for each volume is 22 μm² per μm³ and ε is −3.3 + 2.8i for the polarisation that absorbs most. By 5 eV that cross-section has risen further, to 60. The sphere's plasmon needs ε₁ near −3.5 and a small ε₂.", "From 3.25 eV to 4.27 eV, ε₁ is negative for one polarisation and positive for another, and that is the widest of several such stretches. But to count as hyperbolic it has to be larger in size than ε₂ in both, and no such range is 0.05 eV wide. Within that stretch it comes nearest at 3.48 eV, where ε is 2.7 + 12i across c and −4.2 + 15i along c."]}, "run_times": {"this_property": ["r²SCAN single point with independent-particle optics (5 atoms, 500 k-points, 43 empty bands): 4.0 min on 4 vCPUs (AMD EPYC)."]}}